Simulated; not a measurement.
{"formula": "FePd2Au2", "space_group": "I4/mmm", "property": "optical response and colour of a metal", "method": {"name": "r²SCAN", "program": "dft", "known_error": "In our tests on 21 metals, its reflectance near 633 nm missed the measured one by 4 percentage points in the median, but by 19 to 28 in copper, TiN and AuAl₂, and in an earlier test by 38 in VN."}, "notes": ["The spectrum is that of independent particles, without local fields or spin–orbit coupling. The free electrons' damping isn't calculated, but taken as 0.1 eV. The transitions between bands are smeared by 0.1 eV, and their lifetimes, which would smooth peaks and dips, are left out.", "A reflectance is a flat surface's at normal incidence, and the colour is that of its mirror reflection in daylight. They and ε are means over polarisations. The film is free-standing and has that mean ε, and the sunlight is AM1.5G. The sphere is far smaller than the wavelength, and a value for a range is a mean over photon energy.", "r²SCAN puts the filled d bands of Au too high, so any transitions from them begin too low, in a true metal by some tenths of an eV. These are the figures of the magnetic order that is given, and can change much with that order. The plasma energy and colour can be far off if the moments are false.", "The lowest plasmon is taken as the first energy at which ε₁ rises through zero with an ε₂ under 2, or under 5 if that zero is sharp.", "The remaining notes are on the crystal's structure and ground state.", "r²SCAN puts the magnetic metals Cr, Fe and Co too low in energy beside many of their compounds, so one that has been made can seem unstable, most of all where that element is among its competing phases.", "r²SCAN can give a metal moments that are too large, or that the real one lacks, and can choose the wrong order."], "caution": "The crystal's structure or ground state is in some doubt; see the notes after the results.", "values": {"unscreened_plasma_energy_of_free_electrons_eV": 5.24, "least_unscreened_plasma_energy_over_polarisations_eV": 5.09, "polarisation_of_plasmon_and_onset": "none, as they are those of the mean ε", "lowest_plasmon_eV": null, "interband_onset_eV": null, "reflectance_percent": {"450 nm": 57, "550 nm": 60, "633 nm": 67, "650 nm": 68}, "permittivity_at_633_nm": {"ε1": -11, "ε2": 16}, "interband_ε2": {"0.5 eV": 101, "0.75 eV": 49, "1 eV": 42, "1.25 eV": 38, "1.5 eV": 28, "2 eV": 16, "3 eV": 11, "5 eV": 5.0}, "plasmonic_quality_−ε1/ε2_at_633_nm": 0.69, "colour_CIELAB": {"L*": 82, "a*": 3, "b*": 4, "C*": 5}, "sunlight_absorbed_by_an_opaque_piece_percent": 31, "daylight_through_a_10_nm_film_percent": 27, "width_of_hyperbolic_range_eV": 0.0, "absorption_of_a_small_sphere_in_water_um2_per_um3": {"400 to 700 nm": 18, "700 to 1350 nm": 3.6}, "mean_interband_ε2_from_800_to_2500_nm": 46}, "structure": {"cell": {"a": 2.907, "c": 18.445}, "sites": [["Fe", "2a", 0, 0, 0], ["Pd", "4e", 0, 0, 0.4142], ["Au", "4e", 0, 0, 0.1939]], "relaxed_in": "r²SCAN", "starting_structure": "a calculated one from the Alexandria database"}, "ground_state": {"method": "r²SCAN", "program": "dft", "energy_above_hull_meV_per_atom": 3, "magnetic_order": "antiferromagnetic", "kind_of_order_is_decided_in_this_method": false}, "notes_on_the_results": {"notes": ["The free electrons' plasma energy is 5.24 eV (5.3 across c and 5.1 along c). The mean ε₁ first rises through zero at 8.22 eV, but with an ε₂ of 3.0 that is too damped to count as a plasmon. With such a loss a zero counts only if its width is under a fifth of its energy, and this one's width is more than that energy. The mean ε has no plasmon up to 24 eV.", "The mean ε₂ of the transitions between bands is already over 1 at 0.3 eV, the lowest energy that is looked at, so no onset is given.", "At 633 nm, depending on the polarisation, it reflects 68% across c and 64% along c, a contrast of 4 points.", "The absorption of a small sphere of it in water has no strong, clear peak between 0.5 and 5 eV, but rises to 91 μm² per μm³ by 5 eV. The sphere's plasmon needs ε₁ near −3.5 and a small ε₂.", "From 7.09 eV to 8 eV, the highest that is looked at, ε₁ is negative for one polarisation and positive for another. But to count as hyperbolic it has to be larger in size than ε₂ in both, and no such range is 0.05 eV wide. Within that stretch it comes nearest at 7.28 eV, where ε is −0.34 + 3.9i across c and 0.28 + 3.5i along c.", "The remaining notes are on the crystal's structure and ground state.", "The magnetic order is undecided, since the lowest states are too close to rank with confidence."]}, "run_times": {"this_property": ["r²SCAN single point with independent-particle optics (10 atoms, 576 k-points, 288-point k-mesh for the optics, 171 bands, k·p interpolation between the k-points, spin-polarised): 97 s on 16 vCPUs (AMD EPYC)."]}}